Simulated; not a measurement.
{"material": "amorphous SiO₂/largely crystalline HfO₂ with an oxide layer of 50% Ta and 50% V", "family": "dipole layers between amorphous silica and largely crystalline hafnia", "design": {"dopant": "Ta", "codopant": "V", "share": 50}, "added_cations_1e14_per_cm2": {"Ta": 3.63, "V": 3.63}, "method": "Learned potentials made this structure. NEP89 quenched the two films, and PET-MAD relaxed them, and then, with every mass set to 25 u, melted the middle of the stack at 5000 K, held it at 3200 K for 4.5 ps, cooled it to 1400 K in 9 ps and then to 100 K, and relaxed it. r²SCAN at 500 eV (PAW, Γ point, dipole correction) then relaxed it for up to 12 steps, towards 0.12 eV/Å. Atoms tagged 0 stayed where the potentials put them, and those tagged 2 moved as one body. The undoped stacks' and crystalline oxides' values were calculated beforehand in the DFT code, with the same PAW files. A threshold shift is the vacuum step of a blank, which is the same stack with a layer of HfO₂, less this stack's.", "check_against_measurements": "This method missed its check: for six elements, differences between mean shifts were 0.32 V off, where 0.25 was allowed and predicting no change gives 0.44. That supports a large change's direction, and not its size. The other quantities are unchecked. No measured shift was compared for V.", "limits": "There is no silicon channel, gate metal or fixed charge, and the layer was put at the interface by hand. The potentials have no explicit long-range electrostatics. PET-MAD's energies favour large dipoles more than r²SCAN's do, so it probably exaggerates differences between layers. The slab's free faces can set its gap. The melt's height is fixed by an assumed volume for each oxide, which the added thickness mostly repeats.", "note": "This is one small glass. Its step scatters from glass to glass by 0.6 to 1.2 V, depending on the layer, so only the mean of many is a prediction. A state's shares are as the DFT code divides it among the atoms, and another division would give other shares.", "zero_of_the_shifts": "The blank only adds HfO₂ to HfO₂, which should shift nothing, yet its vacuum step lies 0.26 ± 0.05 V from that of the stack with no layer, for an unknown cause. So the zero of these shifts is unsure by about that much, and those from the blank were mostly more negative than the measured ones.", "threshold_shift_of_all_cells_V": {"mean": -0.324, "standard_error": 0.056, "cells": 124, "mean_from_the_stack_with_no_layer": -0.07}, "r2SCAN": {"vacuum_step_hafnia_less_silica_eV": -0.556, "slab_gap_eV": 2.118, "highest_filled_state_shares": {"O": 0.95, "Si": 0.0, "Hf": 0.05, "V": 0.0, "Ta": 0.0}, "lowest_empty_state_shares": {"O": 0.27, "Si": 0.0, "Hf": 0.01, "V": 0.68, "Ta": 0.03}, "threshold_shift_V": -0.826, "largest_force_left_eV_per_angstrom": 0.09, "dopants": {"Ta": {"effective_coordination_number": 5.02, "oxygen_bond_angstrom": 1.955, "share_of_its_oxygens_on_Si": 0.2, "share_of_its_oxygens_on_Hf": 0.55}, "V": {"effective_coordination_number": 3.86, "oxygen_bond_angstrom": 1.715, "share_of_its_oxygens_on_Si": 0.13, "share_of_its_oxygens_on_Hf": 0.53}}, "Si_O_Si_bridges": 44, "oxygens_on_one_Si": 8, "O_O_bonds": 0}, "structure_from_the_learned_potentials": {"cell_angstrom": [10.5, 10.5, 30.0], "elements": "O O O O O O O O Si O Si O O O Si O Si O O Si O Si O O Si Si Si O O O Si O O O Si O Si O O O Si O O O O O O O O Si Si Si Si O Si O O O O Si O O Si O Si O Si O O O Si Si Hf O O Hf Hf O O O O Hf O O O O O Hf O Hf O O O O Hf O O Hf O Hf O Hf O O O O O O Hf O O O O Hf Hf Hf O Hf O O Hf O O O Hf O Hf O O O Hf Hf O O Hf O Hf O O O Hf O Hf O O O O V O O O Ta O O Ta O O O Ta O O V O O O O O V O O Ta V", "tags": "0010101011011011001010000001111001010101011010001010001011110011101010112121222212122121111211212112121222112222121121221121221221221121111212111111111111111111111111111111", "positions_angstrom": [[5.346, 7.885, 5.554], [6.791, 5.822, 5.954], [8.204, 9.902, 10.269], [0.037, 2.566, 6.77], [2.976, 6.352, 15.511], [3.437, 4.273, 8.189], [4.768, 5.867, 20.158], [1.665, 0.792, 5.802], [3.234, 9.73, 10.502], [8.487, 1.961, 10.186], [1.586, 2.216, 6.564], [7.427, 4.403, 10.104], [2.223, 0.078, 9.554], [2.336, 8.826, 7.3], [8.599, 0.63, 9.288], [0.277, 6.54, 11.889], [7.77, 0.373, 6.402], [4.191, 5.452, 5.93], [6.107, 3.524, 13.773], [1.474, 7.513, 7.776], [4.158, 2.596, 9.947], [8.383, 5.905, 6.224], [7.542, 0.557, 7.998], [5.347, 9.317, 7.75], [9.937, 8.491, 6.014], [5.214, 8.133, 8.865], [2.143, 9.734, 5.939], [1.55, 2.683, 9.971], [3.238, 1.838, 15.354], [3.891, 8.464, 9.736], [0.976, 1.125, 9.831], [5.153, 6.782, 7.949], [8.458, 3.424, 8.089], [5.304, 4.497, 17.929], [2.932, 2.97, 9.004], [4.418, 0.217, 11.031], [5.375, 6.476, 6.352], [6.756, 9.335, 12.43], [8.534, 5.994, 7.849], [2.252, 9.173, 11.673], [9.028, 3.075, 6.591], [6.238, 2.207, 11.307], [9.805, 5.499, 9.783], [8.937, 9.77, 6.103], [10.33, 9.045, 12.81], [9.098, 7.178, 5.477], [3.725, 9.862, 5.498], [1.899, 6.135, 6.997], [10.194, 0.733, 8.841], [8.52, 4.809, 8.959], [7.422, 8.732, 11.067], [2.922, 4.879, 6.758], [5.168, 9.394, 6.122], [10.449, 7.977, 7.468], [6.357, 9.425, 13.993], [0.84, 8.941, 5.235], [6.414, 8.078, 9.965], [0.425, 0.557, 11.265], [7.559, 9.373, 15.132], [9.299, 6.198, 15.364], [6.382, 10.398, 5.688], [2.355, 1.893, 7.95], [0.647, 9.461, 11.489], [5.65, 0.395, 14.15], [7.578, 3.012, 10.961], [8.192, 1.866, 5.894], [4.675, 1.812, 11.267], [2.261, 3.598, 5.966], [1.533, 6.884, 9.287], [8.988, 4.465, 5.739], [0.225, 6.789, 10.262], [9.712, 7.551, 12.623], [3.862, 2.362, 24.34], [1.41, 0.605, 21.199], [2.573, 4.115, 24.71], [1.766, 5.75, 16.972], [1.197, 4.114, 23.24], [0.074, 9.364, 22.944], [7.854, 5.857, 22.75], [7.849, 9.359, 22.749], [4.073, 2.245, 12.699], [3.859, 9.362, 24.341], [6.993, 6.38, 18.936], [5.328, 5.863, 22.942], [5.013, 7.612, 24.761], [6.643, 7.587, 21.122], [2.601, 9.362, 22.758], [2.58, 2.195, 20.689], [6.755, 2.173, 18.958], [0.326, 3.967, 19.381], [6.394, 9.315, 19.283], [7.819, 7.611, 24.702], [6.654, 0.684, 21.028], [1.789, 3.539, 16.744], [1.196, 7.615, 23.242], [6.133, 8.037, 17.123], [2.568, 0.612, 24.712], [2.541, 9.447, 20.63], [1.331, 7.789, 20.915], [3.864, 5.862, 24.338], [1.488, 0.445, 16.974], [6.448, 4.114, 23.235], [9.234, 4.339, 20.556], [10.259, 7.615, 24.765], [5.015, 4.113, 24.763], [2.571, 7.615, 24.714], [1.363, 3.832, 21.049], [8.474, 6.958, 16.541], [9.107, 9.362, 24.333], [2.604, 5.866, 22.757], [0.077, 2.364, 22.944], [5.323, 9.364, 22.945], [3.904, 0.598, 20.573], [9.109, 2.363, 24.334], [7.984, 2.449, 20.564], [7.574, 2.151, 17.021], [5.01, 0.613, 24.765], [10.231, 0.653, 18.661], [7.817, 0.615, 24.698], [10.258, 0.613, 24.762], [0.138, 7.725, 19.307], [3.261, 9.053, 16.009], [7.82, 4.116, 24.711], [5.836, 2.463, 16.05], [6.44, 0.614, 23.233], [7.851, 2.371, 22.75], [7.939, 9.275, 20.632], [0.08, 5.865, 22.949], [10.262, 4.112, 24.764], [9.383, 2.514, 18.906], [1.194, 0.614, 23.24], [9.109, 5.861, 24.336], [9.127, 7.528, 20.629], [5.638, 5.848, 15.601], [6.443, 7.614, 23.232], [4.16, 8.284, 20.519], [5.406, 0.689, 19.252], [1.437, 7.795, 17.477], [1.355, 2.109, 18.969], [2.602, 2.36, 22.758], [7.83, 5.813, 20.713], [5.325, 2.364, 22.944], [6.969, 5.602, 17.071], [6.801, 4.069, 21.097], [8.971, 8.981, 18.507], [8.068, 4.045, 17.228], [9.407, 7.17, 14.119], [4.225, 4.586, 19.19], [9.116, 0.455, 20.348], [2.542, 4.828, 18.719], [3.839, 1.835, 17.926], [5.282, 7.562, 19.275], [0.19, 5.578, 15.807], [3.571, 9.662, 18.498], [7.597, 9.315, 17.052], [8.378, 3.423, 12.332], [1.045, 9.607, 19.121], [4.08, 7.0, 17.843], [4.906, 2.048, 14.484], [8.272, 2.343, 14.939], [5.272, 8.3, 14.38], [2.352, 9.367, 17.349], [8.379, 7.556, 11.663], [4.288, 3.168, 20.149], [0.194, 5.827, 18.592], [8.228, 5.067, 14.78], [6.411, 0.241, 17.288], [2.499, 2.012, 16.961], [8.924, 0.561, 17.09], [0.012, 8.468, 10.32], [4.547, 7.306, 15.866], [7.786, 3.589, 13.963]]}, "structure_after_r2SCAN": {"cell_angstrom": [10.5, 10.5, 30.0], "elements": "O O O O O O O O Si O Si O O O Si O Si O O Si O Si O O Si Si Si O O O Si O O O Si O Si O O O Si O O O O O O O O Si Si Si Si O Si O O O O Si O O Si O Si O Si O O O Si Si Hf O O Hf Hf O O O O Hf O O O O O Hf O Hf O O O O Hf O O Hf O Hf O Hf O O O O O O Hf O O O O Hf Hf Hf O Hf O O Hf O O O Hf O Hf O O O Hf Hf O O Hf O Hf O O O Hf O Hf O O O O V O O O Ta O O Ta O O O Ta O O V O O O O O V O O Ta V", "tags": "0010101011011011001010000001111001010101011010001010001011110011101010112121222212122121111211212112121222112222121121221121221221221121111212111111111111111111111111111111", "positions_angstrom": [[5.346, 7.885, 5.554], [6.791, 5.822, 5.954], [8.092, 9.948, 10.359], [0.037, 2.566, 6.77], [2.336, 6.012, 15.288], [3.437, 4.273, 8.189], [4.103, 5.536, 19.952], [1.665, 0.792, 5.802], [3.203, 9.686, 10.481], [8.453, 1.978, 10.209], [1.586, 2.216, 6.564], [7.432, 4.401, 10.118], [2.173, 0.039, 9.558], [2.336, 8.826, 7.3], [8.551, 0.627, 9.334], [0.197, 6.511, 11.922], [7.77, 0.373, 6.402], [4.191, 5.452, 5.93], [5.817, 3.276, 13.753], [1.474, 7.513, 7.776], [4.192, 2.564, 9.864], [8.383, 5.905, 6.224], [7.542, 0.557, 7.998], [5.347, 9.317, 7.75], [9.937, 8.491, 6.014], [5.214, 8.133, 8.865], [2.143, 9.734, 5.939], [1.565, 2.647, 9.997], [2.736, 1.605, 15.112], [3.871, 8.426, 9.717], [0.95, 1.095, 9.893], [5.153, 6.782, 7.949], [8.458, 3.424, 8.089], [4.692, 4.175, 17.78], [2.932, 2.97, 9.004], [4.418, 0.168, 10.934], [5.375, 6.476, 6.352], [6.455, 9.16, 12.393], [8.534, 5.994, 7.849], [2.251, 9.139, 11.685], [9.028, 3.075, 6.591], [6.184, 2.173, 11.296], [9.796, 5.503, 9.787], [8.937, 9.77, 6.103], [10.346, 8.944, 12.901], [9.098, 7.178, 5.477], [3.725, 9.862, 5.498], [1.899, 6.135, 6.997], [10.154, 0.715, 8.916], [8.52, 4.809, 8.959], [7.325, 8.718, 11.092], [2.922, 4.879, 6.758], [5.168, 9.394, 6.122], [10.449, 7.977, 7.468], [5.838, 9.167, 13.89], [0.84, 8.941, 5.235], [6.427, 8.036, 9.921], [0.427, 0.515, 11.338], [6.973, 9.082, 15.074], [8.79, 6.096, 15.371], [6.382, 10.398, 5.688], [2.355, 1.893, 7.95], [0.635, 9.415, 11.57], [5.137, 0.144, 14.037], [7.521, 3.008, 10.989], [8.192, 1.866, 5.894], [4.634, 1.763, 11.19], [2.261, 3.598, 5.966], [1.497, 6.902, 9.302], [8.988, 4.465, 5.739], [0.195, 6.796, 10.296], [9.624, 7.495, 12.693], [2.946, 2.009, 24.218], [0.52, 0.275, 21.05], [1.657, 3.762, 24.588], [1.25, 5.496, 16.894], [0.28, 3.761, 23.118], [-0.842, 9.012, 22.821], [6.938, 5.505, 22.627], [6.932, 9.006, 22.626], [3.86, 2.163, 12.54], [2.942, 9.009, 24.218], [6.227, 6.168, 18.741], [4.411, 5.51, 22.82], [4.097, 7.26, 24.639], [5.769, 7.276, 20.992], [1.684, 9.01, 22.635], [1.719, 1.88, 20.56], [5.936, 1.856, 18.845], [-0.573, 3.638, 19.259], [5.604, 8.973, 19.119], [6.902, 7.258, 24.579], [5.745, 0.34, 20.894], [1.151, 3.191, 16.573], [0.28, 7.262, 23.119], [5.362, 7.764, 16.912], [1.652, 0.26, 24.589], [1.703, 9.098, 20.55], [0.44, 7.474, 20.822], [2.948, 5.509, 24.216], [0.899, 0.139, 16.767], [5.531, 3.761, 23.113], [8.309, 4.02, 20.378], [9.343, 7.262, 24.643], [4.098, 3.76, 24.64], [1.654, 7.262, 24.591], [0.466, 3.51, 20.913], [7.897, 6.83, 16.527], [8.191, 9.009, 24.21], [1.688, 5.513, 22.634], [-0.84, 2.012, 22.822], [4.407, 9.012, 22.823], [2.998, 0.24, 20.352], [8.193, 2.011, 24.211], [7.096, 2.102, 20.481], [7.013, 1.893, 17.054], [4.094, 0.261, 24.642], [9.465, 0.288, 18.735], [6.901, 0.262, 24.575], [9.341, 0.261, 24.639], [-0.667, 7.375, 19.183], [2.544, 8.698, 15.748], [6.904, 3.763, 24.588], [5.334, 2.224, 15.96], [5.524, 0.262, 23.11], [6.935, 2.019, 22.627], [7.101, 8.887, 20.526], [-0.837, 5.513, 22.826], [9.345, 3.759, 24.641], [8.502, 2.124, 18.808], [0.278, 0.261, 23.117], [8.192, 5.509, 24.213], [8.273, 7.12, 20.48], [5.001, 5.549, 15.412], [5.527, 7.261, 23.109], [3.276, 7.899, 20.284], [4.572, 0.368, 19.095], [0.732, 7.494, 17.323], [0.491, 1.805, 18.879], [1.686, 2.007, 22.636], [6.881, 5.477, 20.575], [4.408, 2.012, 22.822], [6.336, 5.351, 16.891], [5.901, 3.713, 20.982], [8.207, 8.713, 18.521], [7.436, 3.83, 17.254], [9.14, 7.048, 14.135], [3.592, 4.182, 19.04], [8.259, 0.123, 20.344], [1.953, 4.463, 18.559], [3.126, 1.533, 17.757], [4.455, 7.264, 19.034], [-0.417, 5.32, 15.846], [2.96, 9.298, 18.215], [6.898, 9.038, 16.99], [8.214, 3.368, 12.428], [0.339, 9.254, 18.958], [3.302, 6.629, 17.576], [4.464, 1.822, 14.38], [7.907, 2.249, 15.042], [4.712, 8.041, 14.153], [1.684, 9.041, 17.12], [8.331, 7.599, 11.692], [3.496, 2.769, 20.03], [-0.418, 5.496, 18.539], [7.647, 5.019, 14.824], [5.726, -0.04, 17.176], [1.877, 1.687, 16.662], [8.263, 0.207, 17.056], [-0.022, 8.468, 10.373], [3.892, 7.01, 15.602], [7.451, 3.454, 14.008]]}, "run_times": ["melt and quench of 2 cells with the learned potential PET-MAD, 64 runs (172 atoms): 1,992 to 7,139 s each on 4 vCPUs (AMD EPYC, Intel Xeon).", "r²SCAN relaxation, 128 runs (172 atoms): 123 to 1,000 s each on 16 vCPUs (AMD EPYC, Intel Xeon).", "HSE06 single point, 4 runs (172 atoms): 624 to 1,039 s each on 16 vCPUs (AMD EPYC, Intel Xeon)."]}